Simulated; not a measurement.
{"formula": "C11H11NO4", "space_group": "P2_1", "property": "effective masses", "method": {"name": "r²SCAN+rVV10 without spin–orbit coupling or phonons, as the bare bands' conductivity masses, averaged over each edge's carriers at 300 K", "program": "The DFT code and BoltzTraP2 26.3.1"}, "notes": ["A carrier's mass is the harmonic mean over directions.", "The distance to the next band is the least at one k-point, among the states within 0.1 eV of the edge.", "A density-of-states mass gives the effective density of states at 300 K, and can lie under the conductivity mass where a band isn't parabolic.", "Coordinates of k are in the reciprocal axes of the conventional cell.", "The remaining notes are on the crystal's structure and ground state.", "In a crystal of molecules, the gap in r²SCAN+rVV10 was typically 35 to 45% narrower than by G₀W₀ in our tests."], "values": {"electron_mass_mₑ": 3.1, "electron_masses_by_direction_mₑ": {"along b": 1.4, "at 2° from a": 4.3, "at 2° from the normal to the ab plane": 31}, "electron_density_of_states_mass_mₑ": 3.9, "effective_density_of_conduction_states_at_300_K_per_cm3": 1.9e+20, "conduction_bottom_at": "zone-boundary point k = (0.5, 0, 0)", "distance_to_the_next_conduction_band_eV": 0.18, "hole_mass_mₑ": 10, "hole_masses_by_direction_mₑ": {"along b": 7.8, "at 5° from a": 8.1, "at 5° from the normal to the ab plane": 21}, "hole_density_of_states_mass_mₑ": 6.2, "effective_density_of_valence_states_at_300_K_per_cm3": 3.9e+20, "valence_top_at": "Γ", "distance_to_the_next_valence_band_eV": 0.04}, "structure": {"cell": {"a": 8.059, "b": 5.922, "c": 10.663, "beta": 107.33}, "sites": [["C", "2a", 0.0227, 0, 0.3275], ["C", "2a", 0.0277, 0.2263, 0.159], ["C", "2a", 0.1124, 0.3584, 0.2872], ["C", "2a", 0.1603, 0.7954, 0.9058], ["C", "2a", 0.3059, 0.3915, 0.3132], ["C", "2a", 0.3417, 0.1009, -0.0011], ["C", "2a", 0.3633, 0.593, 0.2723], ["C", "2a", 0.3417, 0.9579, 0.657], ["C", "2a", 0.4264, 0.2239, 0.3701], ["C", "2a", 0.398, 0.7569, 0.6158], ["C", "2a", 0.461, 0.1267, 0.7122], ["H", "2a", 0.05, 0.5224, 0.2846], ["H", "2a", 0.0599, 0.2518, 0.4691], ["H", "2a", 0.1, 0.2402, 0.0881], ["H", "2a", 0.2051, 0.9851, 0.6452], ["H", "2a", 0.2694, 0.7237, 0.2286], ["H", "2a", 0.3282, 0.2835, -0.0069], ["H", "2a", 0.3049, 0.6258, 0.5716], ["H", "2a", 0.3845, 0.0681, 0.4049], ["H", "2a", 0.3886, 0.044, 0.1006], ["H", "2a", 0.4289, 0.0428, 0.9455], ["H", "2a", 0.4163, 0.2843, 0.7428], ["O", "2a", 0.0287, 0.9963, 0.2005], ["O", "2a", 0.0149, 0.3315, 0.621], ["O", "2a", 0.1685, 0.0126, 0.9379], ["O", "2a", 0.2828, 0.6693, 0.9244], ["N", "2a", 0.0649, 0.2068, 0.3779]], "relaxed_in": "r²SCAN+rVV10", "starting_structure": "a measured one from the Crystallography Open Database"}, "ground_state": {"method": "r²SCAN+rVV10", "program": "dft", "energy_above_hull_meV_per_atom": 205, "magnetic_order": "none"}, "notes_on_the_results": {"notes": ["The remaining notes are on the crystal's structure and ground state.", "Its volume ends 5% smaller than in the measured structure from which it began. The calculation leaves out thermal and zero-point expansion."], "on_the_method": {"known_error": "We have no test on crystals of molecules or on bands as narrow as its electrons' and holes', whose masses depend strongly on the functional, and whose real carriers often hop as small polarons."}}, "run_times": {"this_property": ["r²SCAN+rVV10 single point with band energies, 5 runs (54 atoms, 24 k-points): from 23 s (bands at 33 k-points) to 1.7 min (bands at 320 k-points) on 16 vCPUs (Intel Xeon), summing to 5.3 min.", "BoltzTraP2, band interpolation and Boltzmann transport (54 atoms, 8 bands, 467 irreducible k-points): 3 s on 4 vCPUs (Intel Xeon).", "Together these used 84 vCPU-minutes."]}}